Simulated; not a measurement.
{"formula": "ZnAu2I4", "space_group": "I-42m", "property": "Mössbauer parameters", "of": {"nucleus": "197Au"}, "method": {"name": "r²SCAN+rVV10", "program": "dft", "known_error": "Those of linear gold(I) were 11 to 38% too small, and those of square-planar gold(III) up to 1.9 mm/s off, most of all where the measured one is near zero."}, "notes": ["Spin–orbit coupling is left out, which can move the gradients at and beside Au and I. In our tests it moved some heavy elements' by next to nothing, and Bi's in Bi₂Se₃ by over half.", "The line was fitted to shifts from −1.47 to +2.45 mm/s, so one outside that range may be further off.", "The remaining notes are on the crystal's structure and ground state.", "In our tests on compounds of Rh, Ir, Pd, Pt or Au with oxygen or a halogen, the gap in r²SCAN+rVV10 was typically 30 to 50% narrower than HSE06's, which may itself be too wide.", "With spin–orbit coupling a gap in r²SCAN+rVV10 is usually too narrow, so it needn't be nearer the real one than the gap without."], "structure": {"cell": {"a": 6.321, "c": 11.873}, "sites": [["Au", "4d", 0, 0.5, 0.25], ["Zn", "2a", 0, 0, 0], ["I", "8i", 0.2467, 0.2467, 0.3883]], "relaxed_in": "r²SCAN+rVV10", "starting_structure": "a guess, made by putting other elements into a structure that a learned potential had relaxed, and scaling its cell"}, "values": {"sites": {"Au": {"isomer_shift_mm_per_s": null, "quadrupole_splitting_mm_per_s": -0.13, "Vzz_1e21_V_per_m2": -1.23, "asymmetry": 0, "Vzz_axis": "along c"}}}, "ground_state": {"method": "r²SCAN+rVV10", "program": "dft", "energy_above_hull_meV_per_atom": 111, "magnetic_order": "none"}, "notes_on_the_results": {"notes": ["The parameters are for atoms at rest. Velocities are for the γ ray of 77.3 keV. The splitting has the sign of eQVzz, for the ground level's tabulated quadrupole moment Q of +547 mb (Stone, IAEA, INDC(NDS)-0833, 2021).", "At Au the isomer shift comes out as −3.18 mm/s.", "By Löwdin's projections in the DFT code, Au's d orbitals hold 9.90 electrons, and dxy + dx²−y² − (dxz + dyz)/2 − dz² is 0.00, with z along the axis of Vzz. These counts move charge from anions to cations, so they compare only between sites with like neighbours, and to about 0.03 electron. A positive imbalance makes Vzz more positive, but uneven p orbitals, which aren't counted, often outweigh it.", "The isomer shift is against a source in Pt, from the density at the nucleus by a straight line that is fitted to the measured shifts of 12 sites. It misses those by nearly a fifth of their range, so the shift isn't given as a value.", "The remaining notes are on the crystal's structure and ground state.", "Another structure of this formula, one built by analogy with a form of Ag₂ZnI₄, in space group Pmn2_1, lies 22 meV per atom below the crystal."]}, "run_times": {"this_property": ["r²SCAN+rVV10 single point with electric field gradients (7 atoms, 200 k-points): 41 s on 4 vCPUs (Intel Xeon).", "r²SCAN+rVV10 single point (7 atoms, 200 k-points): 52 s on 4 vCPUs (Intel Xeon).", "Together these used 6.2 vCPU-minutes."]}}